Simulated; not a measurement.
{"formula": "HfZn2In", "space_group": "P4/mmm", "property": "orbital make-up of the electronic states", "method": {"name": "r²SCAN, with Löwdin's projections of the states", "program": "our DFT code", "known_error": "In our tests on 61 crystals, our DFT code and VASP agreed within 0.05 eV on a centre and 1 point on a share nine times in ten, but another choice of orbitals often changes a share by 10 to 60% of itself, and typically moves a centre by 0.1 eV, or by 0.3 for an early metal's d and 0.7 for a metal's p."}, "notes": ["Our DFT code projects the states on free atoms' orbitals, made orthogonal by Löwdin's method, and our own script averages over energy, so counts and shares are approximate.", "A shell's centre is the mean energy of the middle 80% of its filled states, over all its element's atoms, and its marks are the means around their 10% and 90% points. Its count includes its share of the bonds, so a formally empty shell has one too.", "In our tests against measurement (in arXiv:1505.05245 and arXiv:2007.11150), r²SCAN put the d states of Zn and Cd 1.6 to 3.2 eV too high.", "Energies are from the Fermi level, and states are counted down to −17 eV. A shell may have gaps between its marks, so its centre is a mean and needn't be a level. Weight in a distant band can pull a mark far out, and the centre too.", "Densities of states are of both spins, and are converged to about 5%, except beside narrow peaks and in dips. Those at the Fermi level are averaged over about 0.1 eV, so beside a steep edge they take in its tail.", "The rest of the states lies in shells that aren't named, such as most elements' outer s, or in no orbital, as between the atoms. Most metals' empty p shells aren't projected on, so their neighbours' counts and shares take in part of that weight.", "These states are calculated without spin–orbit coupling, which would split Hf 5d and In 5p."], "values": {"filled_shells": {"Hf 5d": {"electrons_per_atom": 3.8, "centre_eV": -1.95, "lower_mark_eV": -6.0, "upper_mark_eV": -0.4}, "Zn 3d": {"electrons_per_atom": 9.9, "centre_eV": -7.36, "lower_mark_eV": -7.6, "upper_mark_eV": -7.1}, "In 5s": {"electrons_per_atom": 1.3, "centre_eV": -6.23, "lower_mark_eV": -8.9, "upper_mark_eV": -2.8}, "In 5p": {"electrons_per_atom": 2.8, "centre_eV": -3.38, "lower_mark_eV": -7.3, "upper_mark_eV": -0.8}}, "states_at_the_fermi_level_per_eV_per_atom": 0.3, "mean_states_per_eV_per_atom_in_ranges_from_the_fermi_level": {"−1.5 to 0 eV": 0.54, "−0.3 to 0 eV": 0.32, "0 to 0.3 eV": 0.27, "0 to 1.5 eV": 0.24}, "shares_at_the_fermi_level_percent": {"Hf 5d": 68, "In 5p": 14, "Zn 3d": 2, "In 5s": 1, "the rest": 15}, "states_at_the_fermi_level_per_eV_per_atom_of_its_element": {"Hf 5d": 0.82, "Zn 3d": 0.01, "In 5s": 0.007, "In 5p": 0.17}}, "structure": {"cell": {"a": 4.177, "c": 4.063}, "sites": [["Hf", "1a", 0, 0, 0], ["Zn", "2e", 0, 0.5, 0.5], ["In", "1c", 0.5, 0.5, 0]], "relaxed_in": "r²SCAN", "starting_structure": "a calculated one, made by putting other elements into a structure from the Materials Project or the Crystallography Open Database and relaxing it with the learned potential PET-OMat"}, "ground_state": {"method": "r²SCAN", "program": "our DFT code", "energy_above_hull_meV_per_atom": 0, "magnetic_order": "none"}, "notes_on_the_results": {"notes": ["Within 1.5 eV of the Fermi level the density of states, per eV and atom and averaged over about 0.1 eV, is highest (0.69) at −0.95 eV. It stays above half of that from −2.78 to −0.33 eV, which reaches beyond those 1.5 eV. Within 1.5 eV of the Fermi level it is lowest (0.20) at +1.25 eV."]}, "run_times": {"this_property": ["Our DFT code, r²SCAN single point with density of states (4 atoms, 9×9×9 k-mesh, 16×16×16 k-mesh for the density of states): 26 s on 4 vCPUs (AMD EPYC)."]}}